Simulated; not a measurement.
{"formula": "Y3Ag4AsS8", "space_group": "R-3m", "property": "electronic permittivity and Born charges", "method": {"name": "HSE06 perturbation theory, with the ions held, on the structure from r²SCAN", "program": "dft", "known_error": "In our tests of HSE06 on 19 crystals without moments, the electronic permittivity was typically 2% from the measured one, and at worst 35% too low."}, "notes": ["The indices and the reflectance, at normal incidence, hold well below the gap and above the vibrations, and the polarisability is by Clausius and Mossotti's relation. A single permittivity is a mean over directions, and the single index and the reflectance follow from the mean electronic permittivity. The principal indices are listed lowest first, and the birefringence is their spread.", "Tensors have x along a and y in the plane of a and b, and a Born tensor is that of the atom at its site's listed position, with a row for each direction of the field. An element's sites are numbered in the structure's order.", "The remaining notes are on the crystal's structure and ground state.", "r²SCAN puts Cu's and Ag's filled d levels too high, so such a compound's gap is typically 0.6 to 1.1 eV too narrow, and can close."], "caution": "Some of these results are doubtful; see the notes after them.", "structure": {"cell": {"a": 7.889, "c": 18.601}, "sites": [["Ag", "3a", 0, 0, 0], ["Ag", "9e", 0.5, 0, 0], ["Y", "9d", 0.5, 0, 0.5], ["As", "3b", 0, 0, 0.5], ["S", "6c", 0, 0, 0.2464], ["S", "18h", 0.1607, 0.8393, 0.5789]], "relaxed_in": "r²SCAN", "starting_structure": "a calculated one from the Alexandria database"}, "values": {"electronic_permittivity": 8.83, "refractive_index": 2.97, "principal_refractive_indices": [2.789, 3.059, 3.059], "birefringence": 0.27, "reflectance_below_the_gap": 0.246, "electronic_polarisability_Å3_per_formula_unit": 57.7, "electronic_permittivity_tensor": [[9.36, 0, 0], [0, 9.36, 0], [0, 0, 7.78]], "born_charges_e": [{"site": "Ag1", "mean": 2.2, "tensor": [[2.3, 0, 0], [0, 2.3, 0], [0, 0, 1.99]]}, {"site": "Ag2", "mean": 1.46, "tensor": [[1.07, 0, 0], [0, 1.64, -0.32], [0, -0.26, 1.67]]}, {"site": "Y", "mean": 3.79, "tensor": [[5.32, 0, 0], [0, 3.66, 0.73], [0, 0.66, 2.4]]}, {"site": "As", "mean": 5.78, "tensor": [[6.61, 0, 0], [0, 6.61, 0], [0, 0, 4.12]]}, {"site": "S1", "mean": -2.64, "tensor": [[-2.87, 0, 0], [0, -2.87, 0], [0, 0, -2.16]]}, {"site": "S2", "mean": -3.08, "tensor": [[-3.87, 0.73, -0.51], [0.73, -3.03, 0.3], [-0.78, 0.45, -2.33]]}]}, "ground_state": {"method": "r²SCAN", "program": "dft", "energy_above_hull_meV_per_atom": 72, "magnetic_order": "none"}, "notes_on_the_results": {"notes": ["Where the gap without exact exchange is narrow or closed, as it is here, HSE06's electronic permittivity can be far off.", "The structure's stability wasn't tested in HSE06. In r²SCAN a vibration at Γ is imaginary, at 99i cm⁻¹."]}, "run_times": {"this_property": ["HSE06 single point (16 atoms, 3×3×3 k-mesh): 17 s on 16 vCPUs (Intel Xeon).", "HSE06 DFPT permittivity and Born charges with their ground state (16 atoms, 3×3×3 k-mesh, 8×8×8 k-mesh for the field's response in a reduced basis, 2×2×2 k-mesh for the exact exchange in that response): 19 min on 32 vCPUs (Intel Xeon).", "Together these used 10 vCPU-hours."]}}